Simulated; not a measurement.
{"conductor": "MoP (WC type)", "boundary": "(31-42) twin boundary", "disorientation_deg": 58, "series": ["The resistance of grain boundaries in MoP (WC type): twins by 180° about the boundary's normal", "The resistance of the (31-42) twin boundary in WC type conductors"], "method": "Landauer transmission at zero bias between two semi-infinite perfect crystals, from plane-wave PAW DFT in our DFT code, in r²SCAN, PBEsol and LAK (the meta-GGA of Lebeda, Aschebrock and Kümmel), all on one structure. The junction's potential comes from a slab of 138 atoms, with about 15 Å or more of each crystal, k-points that span 57 Å or more, Fermi–Dirac occupations at 300 K and no search for lower electronic states. Each crystal's potential comes from a bulk run of its own. The plane waves fade out smoothly around 450 eV in r²SCAN, 300 eV in PBEsol and 570 eV in LAK. The conductance per area, G, is averaged over the electrons' energies at 300 K, with the atoms at rest, and is summed over 543 inequivalent k-points in r²SCAN, which the program refined. With G₁ and G₂ the perfect crystals' ballistic conductances, the specific resistance is 1/G − (1/G₁ + 1/G₂)/2, a formula that takes the arriving electrons' directions to be randomised. 1 fΩ m² is 10⁻¹⁵ Ω m². In r²SCAN, PBEsol and LAK we left out the program's second self-consistent run, at 300 K and on refined k-points.", "structure_found_by": "The clean boundary is flat, ordered and at 0 K. 431 trials on interatomic potentials, ranked by the learned potential PET-MAD, proposed its forms, at the crystal's own composition. r²SCAN relaxed the best in a periodic bicrystal, whose boundaries are about 12 Å apart, and this is the lowest that ended soundly, or the simplest that ties with it. It was then set between two perfect crystals at r²SCAN's lattice, which were held at the offset of that bicrystal's grains, and r²SCAN relaxed the 18 Å between them again, in a slab with about 7 Å or more of each.", "tests": "On 15 ordered grain boundaries in 11 conductors, 25 Å of each crystal in the slab changed the resistance by at most 0.5%. Relaxing a region about 10 Å thicker around each of those boundaries changed its resistance by at most 2%. As a second code, SIESTA with TBtrans repeated 200 of our smaller ordered boundaries in PBEsol, on the same structures and by the same formula. Of those, 95 had a guest, and 183 were drawn at random. It gave no result on 2 more. Our DFT code's whole resistance differed from SIESTA's by a median 1.3%, and by at most 20%.", "lab_check": "We found no usable measurement of the resistance of a boundary or fault in such a compound. On elemental metals' clean boundaries this method missed its lab check, as in earlier studies, since real polycrystals resisted up to several times as much.", "results": {"r²SCAN": {"specific_resistance_fOhm_m2": 2.13, "conductance_per_fOhm_m2": 0.271, "perfect_crystal's_ballistic_conductance_per_fOhm_m2": 0.643, "percent_of_channels_reflected": 57.8, "program's_estimate_of_the_k_sum's_error_in_the_conductance_percent": 0.8}, "PBEsol": {"specific_resistance_fOhm_m2": 2.02, "conductance_per_fOhm_m2": 0.2831, "perfect_crystal's_ballistic_conductance_per_fOhm_m2": 0.661, "percent_of_channels_reflected": 57.2, "program's_estimate_of_the_k_sum's_error_in_the_conductance_percent": 0.8}, "LAK": {"specific_resistance_fOhm_m2": 2.26, "conductance_per_fOhm_m2": 0.2596, "perfect_crystal's_ballistic_conductance_per_fOhm_m2": 0.627, "percent_of_channels_reflected": 58.6, "program's_estimate_of_the_k_sum's_error_in_the_conductance_percent": 0.8}}, "range_across_methods_as_percent_of_their_mean": 11.2, "resistivity_that_one_such_boundary_across_a_line_every_10_nm_would_add_uOhm_cm": {"r²SCAN": 21.3, "PBEsol": 20.2, "LAK": 22.6}, "copper_calculated_likewise": {"boundary": "Σ5 (210)[001] symmetric tilt boundary", "specific_resistance_fOhm_m2": {"r²SCAN": 0.142, "PBEsol": 0.14, "LAK": 0.146}, "this_boundary's_over_that": {"r²SCAN": 15, "PBEsol": 14, "LAK": 15}}, "the_boundary": {"about": "In r²SCAN, for the clean boundary in the periodic bicrystal. A bond joins unlike atoms within 3.07 Å. An atom is disturbed if its neighbours lie, as a root mean square, over a tenth of the shortest bond from their places in either grain.", "lattice_constants_A": [3.235, 3.235, 3.181], "energy_J_m2": 1.899, "excess_volume_A3_per_A2": 0.28, "repeat's_area_A2": 41.3, "the_boundary's_plane_is": "no mirror or glide plane", "disturbed_atoms_per_nm2": 36.3, "net_bonds_missing_per_nm2": 9.7, "shortest_distances_A": {"bicrystal": {"Mo–Mo": 2.65, "Mo–P": 2.34, "P–P": 2.18}, "bulk": {"Mo–Mo": 3.18, "Mo–P": 2.45, "P–P": 3.18}}}, "its_electrons": {"method": "r²SCAN", "percent_reflected_at_0.15_eV_below_the_Fermi_level_at_it_and_0.15_eV_above": [58, 58, 57], "least_and_most_Bader_charge_e": {"between_the_crystals": {"P": [-0.87, -0.61], "Mo": [0.68, 0.83]}, "in_the_lower_crystal": {"Mo": 0.81, "P": -0.81}}}, "structure": {"repeat_in_the_plane_A": [[6.4437, 0.0, 0.0], [3.1413, 6.4095, 0.0]], "lower_crystal": {"fills_the_heights_below_A": 2.797, "vectors_A": [[6.4437, 0.0, 0.0], [3.1413, 6.4095, 0.0], [4.0072, 2.0106, 0.6982]], "atoms_A": [["Mo", 8.031, 4.646, 6.055], ["P", 6.434, 4.666, 7.917]]}, "atoms_between_A": [["P", 3.999, 3.413, 3.03], ["Mo", 1.588, 3.011, 3.263], ["P", 8.004, 5.424, 3.722], ["Mo", 5.593, 5.026, 3.965], ["P", 2.427, 1.025, 4.43], ["Mo", 6.463, 0.623, 4.658], ["P", 6.43, 3.031, 5.121], ["Mo", 4.019, 2.639, 5.362], ["P", 4.003, 5.046, 5.839], ["Mo", 8.031, 4.644, 6.04], ["P", 4.863, 0.645, 6.518], ["Mo", 2.449, 0.26, 6.763], ["P", 2.425, 2.68, 7.233], ["Mo", 6.459, 2.257, 7.442], ["P", 6.429, 4.669, 7.885], ["Mo", 4.015, 4.279, 8.172], ["P", 0.85, 0.258, 8.624], ["Mo", 8.041, 6.263, 8.828], ["P", 4.83, 2.272, 9.286], ["Mo", 2.446, 1.852, 9.518], ["Mo", 6.493, 3.864, 10.166], ["P", 2.42, 4.254, 10.208], ["P", 6.44, 6.256, 10.693], ["Mo", 4.03, 5.858, 10.936], ["P", 7.187, 1.746, 11.37], ["Mo", 4.852, 1.439, 11.525], ["P", 5.465, 4.388, 12.305], ["Mo", 7.969, 5.022, 12.626], ["P", 1.645, 2.685, 13.123], ["Mo", 3.943, 2.962, 13.487], ["P", 3.998, 0.563, 13.761], ["Mo", 6.435, 0.988, 13.96], ["P", 3.141, 5.059, 14.466], ["Mo", 5.553, 5.382, 14.714], ["P", 5.62, 2.965, 15.214], ["Mo", 7.991, 3.415, 15.42], ["P", 1.588, 0.973, 15.848], ["Mo", 4.005, 1.379, 16.104], ["P", 7.144, 5.395, 16.576], ["Mo", 3.113, 5.8, 16.802], ["P", 3.157, 3.388, 17.269], ["Mo", 5.564, 3.775, 17.51], ["P", 5.582, 1.367, 17.974], ["Mo", 1.559, 1.765, 18.19], ["P", 4.716, 5.771, 18.663], ["Mo", 7.128, 6.16, 18.904], ["P", 7.16, 3.75, 19.365], ["Mo", 3.124, 4.154, 19.595], ["P", 3.147, 1.741, 20.059], ["Mo", 5.56, 2.139, 20.3], ["P", 8.727, 6.14, 20.763], ["Mo", 1.55, 0.132, 20.995]], "upper_crystal": {"fills_the_heights_above_A": 21.226, "vectors_A": [[-6.4437, 0.0, 0.0], [-3.1413, -6.4095, 0.0], [-4.0072, -2.0106, 0.6982]], "atoms_A": [["Mo", 1.554, 1.763, 18.2], ["P", 3.151, 1.743, 20.062]]}}, "run_times": ["r²SCAN relaxation between two leads, in our DFT code (92 atoms): 13 s on one H100.", "r²SCAN transmission in our DFT code (138 atoms): 139 s on one H100.", "PBEsol transmission in our DFT code (138 atoms): 89 s on one H100.", "LAK transmission in our DFT code (138 atoms): 160 s on one H100."]}